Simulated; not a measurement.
{"property": "migration barrier of a dopant or an impurity", "host": "CoSi2", "host_structure": "fluorite-type", "guest": "V", "defect": "V on a site of Co, paired with a vacancy of Co", "definition": "The highest point of the lowest path that was found on which the guest can travel without end in at least one direction, counted from the defect's lowest form (a form is a relaxed local minimum). As for diffusion in equilibrium, the path needn't pass through that form, though a guest that starts there has to get out of it first. Only paths on which the vacancy stays within 5.2 Å of the guest's site count, so the path has any way that the vacancy needs round the guest as well as their exchange. At most one host atom may be on a site of another element, and it has to stay near the guest. It leaves out the energy to form the vacancy.", "method": "Plane-wave PAW DFT in our DFT code, on the host's r²SCAN lattice, with the supercell fixed and all atoms free. Forms were relaxed from many starts and joined by climbing-image elastic bands, in r²SCAN at 420 eV, in 96 sites with 2×2×2 k-points. In all it took 36 relaxations and 46 bands in r²SCAN. r²SCAN's barrier is from single points on the deciding structures, at 520 eV with 5×5×5 k-points. The moments were free, from one start in which none was reversed. There is no zero-point, thermal, spin–orbit or added dispersion term.", "known_errors": "r²SCAN missed 10 measured activation energies of solutes in Cu and Al by 0.23 eV on average (at worst 0.56 too low). No other host was checked. The search can miss a lower form or path. A second one, with other random starts and twice the effort, moved 3 of 97 barriers by over 0.1 eV. VASP, on the same structures, came within 0.02 eV of 18 r²SCAN barriers of closed-shell defects in hosts with a gap, on average, and 0.11 at worst.", "doubts": ["Some of these results are doubtful; see the notes after them."], "migration_barrier_eV": {"r2SCAN": 2.83}, "r2SCAN_barrier_is_for_travel": "in all three dimensions", "highest_hop_in_which_the_guest_moves": {"top_over_the_lowest_form_eV": {"r2SCAN": 2.41}, "top_over_its_own_lower_end_in_r2SCAN_as_relaxed_eV": 2.24}, "directions": {"about": "These are r²SCAN's as relaxed, and those by extent count from form A. Directions and planes are in the conventional cell, and stand for their equivalents, which together may span more dimensions than one path does. All but the lowest had a lighter search, and so are upper bounds.", "r2SCAN_barriers_by_extent_of_travel_eV": {"in all three dimensions": 2.85}}, "path": {"about": "Structures and energies here are r²SCAN's as relaxed, before the final single points, and energies count from form A. A letter stands for all of a form's copies by symmetry, and a hop may be taken either way. Up to five of the lowest forms are listed, with those on the path. Other atoms than those named may lie well off their sites.", "forms": {"A": {"r2SCAN_energy_eV": 0.0, "is": "V between the sites, which leaves two sites empty, 3.8 Å apart. Nearest to the guest are 8 Si at 2.40 to 2.54 Å and 5 Co at 2.60 to 2.65 Å."}, "B": {"r2SCAN_energy_eV": 0.23, "is": "V between the sites, which leaves two sites empty, 3.8 Å apart. Nearest to the guest are 8 Si at 2.35 to 2.44 Å and at least 4 Co at 2.62 to 2.63 Å."}, "C": {"r2SCAN_energy_eV": 1.05, "is": "V 0.8 Å from a site of Co, with a site of Co empty 3.8 Å from its own. Nearest to the guest are 4 Si at 2.32 to 2.38 Å and 4 Si at 2.60 to 2.76 Å."}, "D": {"r2SCAN_energy_eV": 1.2, "is": "V 0.4 Å from a site of Si, with a site of Co empty 2.3 Å from its own, and a host atom on another element's site. Nearest to the guest are 2 Co at 2.35 Å, 4 Si at 2.45 to 2.56 Å and 1 Si at 2.79 Å."}, "E": {"r2SCAN_energy_eV": 1.28, "is": "V 0.5 Å from a site of Co, with a site of Co empty 3.8 Å from its own. Nearest to the guest are 8 Si at 2.41 to 2.62 Å."}, "F": {"r2SCAN_energy_eV": 1.66, "is": "V between the sites, which leaves two sites empty, 3.8 Å apart. Nearest to the guest are 8 Si at 2.28 to 2.42 Å and 3 Co at 2.60 to 2.64 Å."}}, "hops": [{"hop": 1, "between": ["C", "A"], "largest_moves": "V by 1.9 Å", "r2SCAN_energies_along_it_eV": [1.05, 1.34, 1.69, 1.22, 0.31, 0.0]}, {"hop": 2, "between": ["E", "C"], "largest_moves": "V by 0.8 Å and Si by 0.7 Å", "r2SCAN_energies_along_it_eV": [1.28, 1.33, 1.26, 1.16, 1.05]}, {"hop": 3, "between": ["E", "B"], "largest_moves": "V by 2.3 Å", "r2SCAN_energies_along_it_eV": [1.28, 1.34, 1.32, 1.9, 2.47, 1.85, 0.61, 0.23]}, {"hop": 4, "between": ["B", "F"], "largest_moves": "Co by 2.6 Å", "r2SCAN_energies_along_it_eV": [0.23, 0.66, 2.1, 2.85, 2.58, 2.26, 1.87, 1.66], "is_the_highest": true, "its_moments_or_occupations_change_on_the_way": true}], "a_sequence_of_hops_that_repeats": [1, 2, 3, 4, 4, 3, 2, 1], "at_the_highest_saddle": "Nearest to the guest are 8 Si at 2.31 to 2.47 Å and 3 Co at 2.64 to 2.69 Å."}, "r2SCAN_as_relaxed_by_sites_in_the_supercell_eV": {"96": 2.85}, "structures": {"about": "The cells are the host's r²SCAN ones. The atoms are those within 4.5 Å of the guest, in Å from it, as r²SCAN relaxed them. The saddle needn't lie beside the lowest form.", "space_group": "Fm-3m (225)", "conventional_cell_ang": [[5.315, 0.0, 0.0], [0.0, 5.315, 0.0], [0.0, 0.0, 5.315]], "supercell_ang": [[0.0, -10.63, 0.0], [-10.63, 0.0, 0.0], [0.0, 0.0, -10.63]], "lowest_form": ["V 0.00 0.00 0.00", "Si -1.36 -1.42 1.38", "Si 1.42 1.36 1.38", "Si 1.41 -1.41 1.36", "Si -1.39 1.39 -1.42", "Si -1.40 -1.41 -1.41", "Si 1.41 1.40 -1.41", "Si 1.42 -1.42 -1.42", "Si -1.45 1.45 1.50", "Co -0.02 2.60 0.04", "Co -2.60 0.02 0.04", "Co 0.01 -0.01 -2.64", "Co 0.01 -2.65 -0.02", "Co 2.65 -0.01 -0.02", "Si -1.29 1.29 3.88", "Si 1.33 3.97 -1.33", "Si -3.97 -1.33 -1.33", "Si -1.29 -1.36 3.98", "Si -1.33 3.98 1.31", "Si -3.98 1.33 1.31", "Si 1.36 1.29 3.98", "Si -3.98 1.31 -1.35", "Si -1.31 3.98 -1.35", "Si 1.33 -1.33 3.99", "Si -3.99 -1.35 1.30", "Si 1.35 3.99 1.30", "Si 4.01 1.31 1.29", "Si -1.31 -4.01 1.29", "Si -1.31 1.31 -4.01", "Si 1.35 -1.35 -4.00", "Si -1.32 -1.33 -4.02", "Si 1.33 1.32 -4.02", "Si 1.33 -4.03 1.31", "Si 4.03 -1.33 1.31", "Si -1.32 -4.02 -1.35", "Si 4.02 1.32 -1.35", "Si 1.34 -4.01 -1.35", "Si 4.01 -1.34 -1.35"], "highest_saddle": ["V 0.00 0.00 0.00", "Si -1.17 -1.71 1.04", "Si 1.38 -1.42 1.27", "Si -1.50 1.54 1.03", "Si 1.41 1.43 1.29", "Si -1.39 -1.38 -1.39", "Si -1.35 1.43 -1.45", "Si 1.41 -1.39 -1.43", "Si 1.42 1.41 -1.45", "Co -0.02 -0.02 -2.64", "Co 2.64 -0.01 -0.06", "Co 0.05 2.69 -0.09", "Co -1.40 -0.05 2.56", "Si 1.34 -3.95 -1.35", "Si 3.98 1.34 1.27", "Si -1.30 3.99 1.28", "Si -4.01 -1.30 1.26", "Si -3.98 -1.31 -1.34", "Si 4.00 -1.33 1.27", "Si 1.33 1.34 3.98", "Co -2.57 -2.53 2.53", "Si 1.34 -4.01 1.27", "Si -1.31 -3.99 -1.36", "Si 1.36 4.01 1.28", "Si 1.33 -1.33 4.00", "Si -3.98 1.35 -1.36", "Si 1.35 1.34 -4.01", "Si -4.04 1.33 1.25", "Si 1.36 -1.33 -4.01", "Si -1.31 -1.32 -4.03", "Si 4.01 1.33 -1.39", "Si -1.31 1.33 -4.04", "Si -1.30 -4.06 1.28", "Si -1.32 4.01 -1.40", "Si 4.03 -1.31 -1.38", "Si 1.38 4.02 -1.40"]}, "notes_on_the_results": {"doubts": ["The search reached its limit of time before it had tried every likely hop, so a lower path is likelier than usual."]}, "warnings_in_any_run_including_those_set_aside": {"cutoff_below_recommended": "The cutoff of 420 eV is below the recommended 500 eV.", "lost_moment": "An atom or the cell lost its initial magnetic moment.", "changed_spin": "The magnetic moment of an atom or the cell changed by 0.1 Bohr magnetons between two SCF runs.", "neb_electronic_states": "The barrier may be based on energies from two different electronic states.", "neb_end_point": "The last end point is at least 0.954 eV higher than another geometry on the same side of the energy maximum, so the barrier from this end point is underestimated.", "changed_orbitals": "An atom's p, d or f electrons moved to other orbitals or atoms between two SCF runs."}, "run_times": ["a stretch of the search, which is many r²SCAN relaxations and elastic bands, in our DFT code, 11 runs (95 atoms): 1,765 to 8,256 s each on 16 vCPUs (AMD EPYC).", "r²SCAN single point, at the higher cutoff and on the finer mesh, in our DFT code, 4 runs (95 atoms): 638 to 1,120 s each on 16 vCPUs (AMD EPYC).", "r²SCAN single point, at the higher cutoff and on the finer mesh, in our DFT code, 4 runs (95 atoms): 432 to 707 s each on 32 vCPUs (AMD EPYC)."]}